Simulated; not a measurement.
{"series": "A molecule breaks one of a surface atom's bonds (the etchant: HBr; the proton's relay: none; the surface: Si(110), with one H on each top Si atom; the site: 1; the bond: to *Si (a back bond); the atom's bonds to the solid: 3)", "what_changes": "the atom's end groups", "about": "These values are gathered from the members' own records, and the series may have further members that aren't given here. A pair of members is compared in the methods that have both. The methods disagree on it if two put it in opposite orders, each by more than any stated margin, and it's otherwise too close to tell if one is within that margin. Signs are counted likewise. A percentage is null where the mean size is within the margin. Agreement between methods doesn't show that they're right.", "quantities": [{"quantity": "the barrier from the lowest earlier minimum on the surface to the saddle, in eV", "methods_and_checks": ["Plane-wave PAW DFT on slabs in VASP 6.6.1, with no zero-point terms. A learned potential proposed the structures, r²SCAN+rVV10 converged them, and any other method is a single point on those. Where 17 saddles from the same search were set against experiments, mostly for small molecules on silicon and metals, r²SCAN+rVV10's energy from the gas was off by 0.38 eV on average (70% of their mean size), and too low in 16. Against seven measured activation energies of eliminations from silanes, halodisilanes and germanes in the gas, r²SCAN+rVV10 with zero-point terms was off by 0.18 eV on average (8%), and missed our mark on the changes between like reactions (0.28 eV off, or about 100% of their mean size). On those molecules ωB97M-V (7%) and CCSD(T) (5%) met our marks. The highest step of one atom's removal didn't predict the measured activation energies of eight whole etches of Si and SiO₂, and missed our mark. Three of those, all by halogens or their atoms, had a stage for which no path to a stable product was found, and the other five were off by 0.8 eV on average (about 80%). These checks, and any counts of repeated searches, are from calculations in our DFT code, another code. The quickest 26 of 28 steps that were searched afresh in both codes had the same sort of outcome, though in one a search found only a part of the path. Their r²SCAN+rVV10 barriers and other energies differed by a mean 0.018 eV (under 2%), and by at most 0.05 eV but for two reaction energies (0.13 and 0.28 eV), whose searches probably found different products. The other 2 weren't compared. RPBE has no dispersion term, so can put a state that dispersion binds, as it does a large adsorbed molecule, far too high. The methods' agreement is therefore also counted without it. A value “on a cluster” is a hybrid's on the slab, corrected to the named method on a cluster that is cut from it, and so isn't independent of that hybrid's."], "members": [{"member": "Br", "r²SCAN+rVV10": 2.32, "CCSD(T) on a cluster": 2.57, "HSE06-D3(BJ)": 2.32, "rev-vdW-DF2": 2.14, "RPBE": 2.46, "ωB97M-V on a cluster": 2.48}, {"member": "H", "r²SCAN+rVV10": 2.1, "CCSD(T) on a cluster": 2.38, "HSE06-D3(BJ)": 2.14, "rev-vdW-DF2": 1.96, "RPBE": 2.44, "ωB97M-V on a cluster": 2.36}], "agreement": {"margin": 0.03, "all methods but CCSD(T) on a cluster and RPBE and ωB97M-V on a cluster": {"on_each_member's_sign": {"agree": 2, "disagree": 0}, "on_each_pair's_order": {"agree": 1, "disagree": 0}}, "all methods": {"on_each_member's_sign": {"agree": 2, "disagree": 0}, "on_each_pair's_order": {"agree": 0, "disagree": 0, "too_close_to_tell": 1}}, "HSE06-D3(BJ) against r²SCAN+rVV10": {"on_each_member's_sign": {"agree": 2, "disagree": 0}, "on_each_pair's_order": {"agree": 1, "disagree": 0}, "mean_difference": 0.02, "mean_absolute_difference_as_percent_of_the_mean_size": 0.9, "mean_absolute_difference_in_changes_between_members_as_percent_of_their_mean_size": 18.2}, "rev-vdW-DF2 against r²SCAN+rVV10": {"on_each_member's_sign": {"agree": 2, "disagree": 0}, "on_each_pair's_order": {"agree": 1, "disagree": 0}, "mean_difference": -0.16, "mean_absolute_difference_as_percent_of_the_mean_size": 7.2, "mean_absolute_difference_in_changes_between_members_as_percent_of_their_mean_size": 18.2}, "CCSD(T) on a cluster against r²SCAN+rVV10": {"on_each_member's_sign": {"agree": 2, "disagree": 0}, "on_each_pair's_order": {"agree": 1, "disagree": 0}, "mean_difference": 0.265, "mean_absolute_difference_as_percent_of_the_mean_size": 12.0, "mean_absolute_difference_in_changes_between_members_as_percent_of_their_mean_size": 13.6}, "RPBE against r²SCAN+rVV10": {"on_each_member's_sign": {"agree": 2, "disagree": 0}, "on_each_pair's_order": {"agree": 0, "disagree": 0, "too_close_to_tell": 1}, "mean_difference": 0.24, "mean_absolute_difference_as_percent_of_the_mean_size": 10.9, "mean_absolute_difference_in_changes_between_members_as_percent_of_their_mean_size": 90.9}, "ωB97M-V on a cluster against r²SCAN+rVV10": {"on_each_member's_sign": {"agree": 2, "disagree": 0}, "on_each_pair's_order": {"agree": 1, "disagree": 0}, "mean_difference": 0.21, "mean_absolute_difference_as_percent_of_the_mean_size": 9.5, "mean_absolute_difference_in_changes_between_members_as_percent_of_their_mean_size": 45.5}}}, {"quantity": "the largest rise on the whole way from the reactants to the products, any desorption included, in eV", "methods_and_checks": ["Plane-wave PAW DFT on slabs in VASP 6.6.1, with no zero-point terms. A learned potential proposed the structures, r²SCAN+rVV10 converged them, and any other method is a single point on those. Where 17 saddles from the same search were set against experiments, mostly for small molecules on silicon and metals, r²SCAN+rVV10's energy from the gas was off by 0.38 eV on average (70% of their mean size), and too low in 16. Against seven measured activation energies of eliminations from silanes, halodisilanes and germanes in the gas, r²SCAN+rVV10 with zero-point terms was off by 0.18 eV on average (8%), and missed our mark on the changes between like reactions (0.28 eV off, or about 100% of their mean size). On those molecules ωB97M-V (7%) and CCSD(T) (5%) met our marks. The highest step of one atom's removal didn't predict the measured activation energies of eight whole etches of Si and SiO₂, and missed our mark. Three of those, all by halogens or their atoms, had a stage for which no path to a stable product was found, and the other five were off by 0.8 eV on average (about 80%). These checks, and any counts of repeated searches, are from calculations in our DFT code, another code. The quickest 26 of 28 steps that were searched afresh in both codes had the same sort of outcome, though in one a search found only a part of the path. Their r²SCAN+rVV10 barriers and other energies differed by a mean 0.018 eV (under 2%), and by at most 0.05 eV but for two reaction energies (0.13 and 0.28 eV), whose searches probably found different products. The other 2 weren't compared. RPBE has no dispersion term, so can put a state that dispersion binds, as it does a large adsorbed molecule, far too high. The methods' agreement is therefore also counted without it. A value “on a cluster” is a hybrid's on the slab, corrected to the named method on a cluster that is cut from it, and so isn't independent of that hybrid's."], "members": [{"member": "Br", "r²SCAN+rVV10": 2.32, "CCSD(T) on a cluster": 2.57, "HSE06-D3(BJ)": 2.32, "rev-vdW-DF2": 2.14, "RPBE": 2.46, "ωB97M-V on a cluster": 2.48}, {"member": "H", "r²SCAN+rVV10": 2.1, "CCSD(T) on a cluster": 2.38, "HSE06-D3(BJ)": 2.14, "rev-vdW-DF2": 1.96, "RPBE": 2.49, "ωB97M-V on a cluster": 2.36}], "agreement": {"margin": 0.03, "all methods but CCSD(T) on a cluster and RPBE and ωB97M-V on a cluster": {"on_each_member's_sign": {"agree": 2, "disagree": 0}, "on_each_pair's_order": {"agree": 1, "disagree": 0}}, "all methods": {"on_each_member's_sign": {"agree": 2, "disagree": 0}, "on_each_pair's_order": {"agree": 0, "disagree": 0, "too_close_to_tell": 1}}, "HSE06-D3(BJ) against r²SCAN+rVV10": {"on_each_member's_sign": {"agree": 2, "disagree": 0}, "on_each_pair's_order": {"agree": 1, "disagree": 0}, "mean_difference": 0.02, "mean_absolute_difference_as_percent_of_the_mean_size": 0.9, "mean_absolute_difference_in_changes_between_members_as_percent_of_their_mean_size": 18.2}, "rev-vdW-DF2 against r²SCAN+rVV10": {"on_each_member's_sign": {"agree": 2, "disagree": 0}, "on_each_pair's_order": {"agree": 1, "disagree": 0}, "mean_difference": -0.16, "mean_absolute_difference_as_percent_of_the_mean_size": 7.2, "mean_absolute_difference_in_changes_between_members_as_percent_of_their_mean_size": 18.2}, "CCSD(T) on a cluster against r²SCAN+rVV10": {"on_each_member's_sign": {"agree": 2, "disagree": 0}, "on_each_pair's_order": {"agree": 1, "disagree": 0}, "mean_difference": 0.265, "mean_absolute_difference_as_percent_of_the_mean_size": 12.0, "mean_absolute_difference_in_changes_between_members_as_percent_of_their_mean_size": 13.6}, "RPBE against r²SCAN+rVV10": {"on_each_member's_sign": {"agree": 2, "disagree": 0}, "on_each_pair's_order": {"agree": 0, "disagree": 0, "too_close_to_tell": 1}, "mean_difference": 0.265, "mean_absolute_difference_as_percent_of_the_mean_size": 12.0, "mean_absolute_difference_in_changes_between_members_as_percent_of_their_mean_size": 113.6}, "ωB97M-V on a cluster against r²SCAN+rVV10": {"on_each_member's_sign": {"agree": 2, "disagree": 0}, "on_each_pair's_order": {"agree": 1, "disagree": 0}, "mean_difference": 0.21, "mean_absolute_difference_as_percent_of_the_mean_size": 9.5, "mean_absolute_difference_in_changes_between_members_as_percent_of_their_mean_size": 45.5}}}, {"quantity": "the saddle's energy from the gas, in eV", "methods_and_checks": ["Plane-wave PAW DFT on slabs in VASP 6.6.1, with no zero-point terms. A learned potential proposed the structures, r²SCAN+rVV10 converged them, and any other method is a single point on those. Where 17 saddles from the same search were set against experiments, mostly for small molecules on silicon and metals, r²SCAN+rVV10's energy from the gas was off by 0.38 eV on average (70% of their mean size), and too low in 16. Against seven measured activation energies of eliminations from silanes, halodisilanes and germanes in the gas, r²SCAN+rVV10 with zero-point terms was off by 0.18 eV on average (8%), and missed our mark on the changes between like reactions (0.28 eV off, or about 100% of their mean size). On those molecules ωB97M-V (7%) and CCSD(T) (5%) met our marks. The highest step of one atom's removal didn't predict the measured activation energies of eight whole etches of Si and SiO₂, and missed our mark. Three of those, all by halogens or their atoms, had a stage for which no path to a stable product was found, and the other five were off by 0.8 eV on average (about 80%). These checks, and any counts of repeated searches, are from calculations in our DFT code, another code. The quickest 26 of 28 steps that were searched afresh in both codes had the same sort of outcome, though in one a search found only a part of the path. Their r²SCAN+rVV10 barriers and other energies differed by a mean 0.018 eV (under 2%), and by at most 0.05 eV but for two reaction energies (0.13 and 0.28 eV), whose searches probably found different products. The other 2 weren't compared. RPBE has no dispersion term, so can put a state that dispersion binds, as it does a large adsorbed molecule, far too high. The methods' agreement is therefore also counted without it. A value “on a cluster” is a hybrid's on the slab, corrected to the named method on a cluster that is cut from it, and so isn't independent of that hybrid's."], "members": [{"member": "Br", "r²SCAN+rVV10": 2.12, "CCSD(T) on a cluster": 2.35, "HSE06-D3(BJ)": 2.05, "rev-vdW-DF2": 1.91, "RPBE": 2.48, "ωB97M-V on a cluster": 2.27}, {"member": "H", "r²SCAN+rVV10": 1.95, "CCSD(T) on a cluster": 2.22, "HSE06-D3(BJ)": 1.94, "rev-vdW-DF2": 1.79, "RPBE": 2.49, "ωB97M-V on a cluster": 2.22}], "agreement": {"margin": 0.03, "all methods but CCSD(T) on a cluster and RPBE and ωB97M-V on a cluster": {"on_each_member's_sign": {"agree": 2, "disagree": 0}, "on_each_pair's_order": {"agree": 1, "disagree": 0}}, "all methods": {"on_each_member's_sign": {"agree": 2, "disagree": 0}, "on_each_pair's_order": {"agree": 0, "disagree": 0, "too_close_to_tell": 1}}, "HSE06-D3(BJ) against r²SCAN+rVV10": {"on_each_member's_sign": {"agree": 2, "disagree": 0}, "on_each_pair's_order": {"agree": 1, "disagree": 0}, "mean_difference": -0.04, "mean_absolute_difference_as_percent_of_the_mean_size": 2.0, "mean_absolute_difference_in_changes_between_members_as_percent_of_their_mean_size": 35.3}, "rev-vdW-DF2 against r²SCAN+rVV10": {"on_each_member's_sign": {"agree": 2, "disagree": 0}, "on_each_pair's_order": {"agree": 1, "disagree": 0}, "mean_difference": -0.185, "mean_absolute_difference_as_percent_of_the_mean_size": 9.1, "mean_absolute_difference_in_changes_between_members_as_percent_of_their_mean_size": 29.4}, "CCSD(T) on a cluster against r²SCAN+rVV10": {"on_each_member's_sign": {"agree": 2, "disagree": 0}, "on_each_pair's_order": {"agree": 1, "disagree": 0}, "mean_difference": 0.25, "mean_absolute_difference_as_percent_of_the_mean_size": 12.3, "mean_absolute_difference_in_changes_between_members_as_percent_of_their_mean_size": 23.5}, "RPBE against r²SCAN+rVV10": {"on_each_member's_sign": {"agree": 2, "disagree": 0}, "on_each_pair's_order": {"agree": 0, "disagree": 0, "too_close_to_tell": 1}, "mean_difference": 0.45, "mean_absolute_difference_as_percent_of_the_mean_size": 22.1, "mean_absolute_difference_in_changes_between_members_as_percent_of_their_mean_size": 105.9}, "ωB97M-V on a cluster against r²SCAN+rVV10": {"on_each_member's_sign": {"agree": 2, "disagree": 0}, "on_each_pair's_order": {"agree": 1, "disagree": 0}, "mean_difference": 0.21, "mean_absolute_difference_as_percent_of_the_mean_size": 10.3, "mean_absolute_difference_in_changes_between_members_as_percent_of_their_mean_size": 70.6}}}, {"quantity": "the adsorption energy, in eV", "methods_and_checks": ["Plane-wave PAW DFT on slabs in VASP 6.6.1, with no zero-point terms. A learned potential proposed the structures, r²SCAN+rVV10 converged them, and any other method is a single point on those. Where 17 saddles from the same search were set against experiments, mostly for small molecules on silicon and metals, r²SCAN+rVV10's energy from the gas was off by 0.38 eV on average (70% of their mean size), and too low in 16. Against seven measured activation energies of eliminations from silanes, halodisilanes and germanes in the gas, r²SCAN+rVV10 with zero-point terms was off by 0.18 eV on average (8%), and missed our mark on the changes between like reactions (0.28 eV off, or about 100% of their mean size). On those molecules ωB97M-V (7%) and CCSD(T) (5%) met our marks. The highest step of one atom's removal didn't predict the measured activation energies of eight whole etches of Si and SiO₂, and missed our mark. Three of those, all by halogens or their atoms, had a stage for which no path to a stable product was found, and the other five were off by 0.8 eV on average (about 80%). These checks, and any counts of repeated searches, are from calculations in our DFT code, another code. The quickest 26 of 28 steps that were searched afresh in both codes had the same sort of outcome, though in one a search found only a part of the path. Their r²SCAN+rVV10 barriers and other energies differed by a mean 0.018 eV (under 2%), and by at most 0.05 eV but for two reaction energies (0.13 and 0.28 eV), whose searches probably found different products. The other 2 weren't compared. RPBE has no dispersion term, so can put a state that dispersion binds, as it does a large adsorbed molecule, far too high. The methods' agreement is therefore also counted without it. A value “on a cluster” is a hybrid's on the slab, corrected to the named method on a cluster that is cut from it, and so isn't independent of that hybrid's."], "members": [{"member": "Br", "r²SCAN+rVV10": -0.21, "CCSD(T) on a cluster": -0.21, "HSE06-D3(BJ)": -0.27, "rev-vdW-DF2": -0.22, "RPBE": 0.02, "ωB97M-V on a cluster": -0.21}, {"member": "H", "r²SCAN+rVV10": -0.14, "CCSD(T) on a cluster": -0.15, "HSE06-D3(BJ)": -0.2, "rev-vdW-DF2": -0.16, "RPBE": 0.05, "ωB97M-V on a cluster": -0.15}], "agreement": {"margin": 0.03, "all methods but CCSD(T) on a cluster and RPBE and ωB97M-V on a cluster": {"on_each_member's_sign": {"agree": 2, "disagree": 0}, "on_each_pair's_order": {"agree": 1, "disagree": 0}}, "all methods": {"on_each_member's_sign": {"agree": 0, "disagree": 1, "too_close_to_tell": 1}, "on_each_pair's_order": {"agree": 0, "disagree": 0, "too_close_to_tell": 1}}, "HSE06-D3(BJ) against r²SCAN+rVV10": {"on_each_member's_sign": {"agree": 2, "disagree": 0}, "on_each_pair's_order": {"agree": 1, "disagree": 0}, "mean_difference": -0.06, "mean_absolute_difference_as_percent_of_the_mean_size": 34.3, "mean_absolute_difference_in_changes_between_members_as_percent_of_their_mean_size": 0.0}, "rev-vdW-DF2 against r²SCAN+rVV10": {"on_each_member's_sign": {"agree": 2, "disagree": 0}, "on_each_pair's_order": {"agree": 1, "disagree": 0}, "mean_difference": -0.015, "mean_absolute_difference_as_percent_of_the_mean_size": 8.6, "mean_absolute_difference_in_changes_between_members_as_percent_of_their_mean_size": 14.3}, "CCSD(T) on a cluster against r²SCAN+rVV10": {"on_each_member's_sign": {"agree": 2, "disagree": 0}, "on_each_pair's_order": {"agree": 1, "disagree": 0}, "mean_difference": -0.005, "mean_absolute_difference_as_percent_of_the_mean_size": 2.9, "mean_absolute_difference_in_changes_between_members_as_percent_of_their_mean_size": 14.3}, "RPBE against r²SCAN+rVV10": {"on_each_member's_sign": {"agree": 0, "disagree": 1, "too_close_to_tell": 1}, "on_each_pair's_order": {"agree": 0, "disagree": 0, "too_close_to_tell": 1}, "mean_difference": 0.21, "mean_absolute_difference_as_percent_of_the_mean_size": 120.0, "mean_absolute_difference_in_changes_between_members_as_percent_of_their_mean_size": 57.1}, "ωB97M-V on a cluster against r²SCAN+rVV10": {"on_each_member's_sign": {"agree": 2, "disagree": 0}, "on_each_pair's_order": {"agree": 1, "disagree": 0}, "mean_difference": -0.005, "mean_absolute_difference_as_percent_of_the_mean_size": 2.9, "mean_absolute_difference_in_changes_between_members_as_percent_of_their_mean_size": 14.3}}}, {"quantity": "the reaction energy, in eV", "methods_and_checks": ["Plane-wave PAW DFT on slabs in VASP 6.6.1, with no zero-point terms. A learned potential proposed the structures, r²SCAN+rVV10 converged them, and any other method is a single point on those. Where 17 saddles from the same search were set against experiments, mostly for small molecules on silicon and metals, r²SCAN+rVV10's energy from the gas was off by 0.38 eV on average (70% of their mean size), and too low in 16. Against seven measured activation energies of eliminations from silanes, halodisilanes and germanes in the gas, r²SCAN+rVV10 with zero-point terms was off by 0.18 eV on average (8%), and missed our mark on the changes between like reactions (0.28 eV off, or about 100% of their mean size). On those molecules ωB97M-V (7%) and CCSD(T) (5%) met our marks. The highest step of one atom's removal didn't predict the measured activation energies of eight whole etches of Si and SiO₂, and missed our mark. Three of those, all by halogens or their atoms, had a stage for which no path to a stable product was found, and the other five were off by 0.8 eV on average (about 80%). These checks, and any counts of repeated searches, are from calculations in our DFT code, another code. The quickest 26 of 28 steps that were searched afresh in both codes had the same sort of outcome, though in one a search found only a part of the path. Their r²SCAN+rVV10 barriers and other energies differed by a mean 0.018 eV (under 2%), and by at most 0.05 eV but for two reaction energies (0.13 and 0.28 eV), whose searches probably found different products. The other 2 weren't compared. RPBE has no dispersion term, so can put a state that dispersion binds, as it does a large adsorbed molecule, far too high. The methods' agreement is therefore also counted without it. A value “on a cluster” is a hybrid's on the slab, corrected to the named method on a cluster that is cut from it, and so isn't independent of that hybrid's."], "members": [{"member": "Br", "r²SCAN+rVV10": -0.43, "CCSD(T) on a cluster": -0.39, "HSE06-D3(BJ)": -0.38, "rev-vdW-DF2": -0.43, "RPBE": -0.05, "ωB97M-V on a cluster": -0.48}, {"member": "H", "r²SCAN+rVV10": -0.44, "CCSD(T) on a cluster": -0.42, "HSE06-D3(BJ)": -0.42, "rev-vdW-DF2": -0.44, "RPBE": 0.02, "ωB97M-V on a cluster": -0.51}], "agreement": {"margin": 0.03, "all methods but CCSD(T) on a cluster and RPBE and ωB97M-V on a cluster": {"on_each_member's_sign": {"agree": 2, "disagree": 0}, "on_each_pair's_order": {"agree": 0, "disagree": 0, "too_close_to_tell": 1}}, "all methods": {"on_each_member's_sign": {"agree": 1, "disagree": 0, "too_close_to_tell": 1}, "on_each_pair's_order": {"agree": 0, "disagree": 1}}, "HSE06-D3(BJ) against r²SCAN+rVV10": {"on_each_member's_sign": {"agree": 2, "disagree": 0}, "on_each_pair's_order": {"agree": 0, "disagree": 0, "too_close_to_tell": 1}, "mean_difference": 0.035, "mean_absolute_difference_as_percent_of_the_mean_size": 8.0, "mean_absolute_difference_in_changes_between_members_as_percent_of_their_mean_size": null}, "rev-vdW-DF2 against r²SCAN+rVV10": {"on_each_member's_sign": {"agree": 2, "disagree": 0}, "on_each_pair's_order": {"agree": 0, "disagree": 0, "too_close_to_tell": 1}, "mean_difference": 0.0, "mean_absolute_difference_as_percent_of_the_mean_size": 0.0, "mean_absolute_difference_in_changes_between_members_as_percent_of_their_mean_size": null}, "CCSD(T) on a cluster against r²SCAN+rVV10": {"on_each_member's_sign": {"agree": 2, "disagree": 0}, "on_each_pair's_order": {"agree": 0, "disagree": 0, "too_close_to_tell": 1}, "mean_difference": 0.03, "mean_absolute_difference_as_percent_of_the_mean_size": 6.9, "mean_absolute_difference_in_changes_between_members_as_percent_of_their_mean_size": null}, "RPBE against r²SCAN+rVV10": {"on_each_member's_sign": {"agree": 1, "disagree": 0, "too_close_to_tell": 1}, "on_each_pair's_order": {"agree": 0, "disagree": 0, "too_close_to_tell": 1}, "mean_difference": 0.42, "mean_absolute_difference_as_percent_of_the_mean_size": 96.6, "mean_absolute_difference_in_changes_between_members_as_percent_of_their_mean_size": null}, "ωB97M-V on a cluster against r²SCAN+rVV10": {"on_each_member's_sign": {"agree": 2, "disagree": 0}, "on_each_pair's_order": {"agree": 0, "disagree": 0, "too_close_to_tell": 1}, "mean_difference": -0.06, "mean_absolute_difference_as_percent_of_the_mean_size": 13.8, "mean_absolute_difference_in_changes_between_members_as_percent_of_their_mean_size": null}}}]}